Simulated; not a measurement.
{"formula": "CsLaPdO3", "space_group": "C2/m", "property": "refractive index and optical absorption", "method": {"name": "r²SCAN by independent particles, moved to HSE06's gap, without excitons, local fields, phonons or spin–orbit coupling", "program": "dft", "known_error": "In our tests on 54 crystals with direct gaps over 1.2 eV, it missed the refractive index measured below the gap by 3% on average, while Abbe numbers were about a quarter too high, and absorption near the edge was often only half the measured."}, "notes": ["The onsets share the error of HSE06's gap. We have no test on such crystals, and in our tests on nine compounds of Pd, Pt or Ir without moments, none an oxide, fluoride or chloride, HSE06 missed the measured gap by 0.3 eV on average, either way.", "Coordinates of k are in the reciprocal axes of the conventional cell."], "caution": "Some of these results are doubtful; see the notes after them.", "structure": {"cell": {"a": 13.595, "b": 4.007, "c": 8.198, "beta": 104.37}, "sites": [["Cs", "4i", 0.1405, 0, 0.0629], ["La", "4i", 0.1493, 0, 0.575], ["Pd", "4i", 0.4901, 0, 0.7023], ["O", "4i", 0.0089, 0, 0.3251], ["O", "4i", 0.3323, 0, 0.6213], ["O", "4i", 0.3556, 0, 0.2429]], "relaxed_in": "r²SCAN", "starting_structure": "a calculated one, made by putting other elements into a structure from the Materials Project or the Crystallography Open Database and relaxing it with the learned potential PET-OMat"}, "values": {"refractive_index_at_long_wavelengths": 2.16, "electronic_permittivity": 4.69, "refractive_index_at_589_nm": 2.27, "refractive_index_at_589_nm_by_polarisation": {"along c": 2.06, "perpendicular to the bc plane": 2.32, "along b": 2.41}, "birefringence_at_long_wavelengths": 0.259, "birefringence_at_589_nm": 0.353, "abbe_number": null, "onset_of_direct_absorption_at_1_per_μm_eV": 3.22, "onset_above_band_gap_eV": 1.12, "onset_of_direct_absorption_at_10_per_μm_eV": 3.51, "direct_absorption_at_589_nm_per_μm": 0, "efficiency_of_an_ideal_solar_cell_0.5_μm_thick_by_direct_absorption_percent": 2.8}, "ground_state": {"method": "r²SCAN", "program": "dft", "energy_above_hull_meV_per_atom": 0, "magnetic_order": "none"}, "notes_on_the_results": {"notes": ["Every transition is moved up by 1.37 eV, which makes the least direct gap 2.53 eV, as in HSE06. The band gap in HSE06 is 2.11 eV, and without phonons nothing is absorbed between the two.", "The transition across r²SCAN's least direct gap, at the zone-boundary point k = (1, 0, 0), is forbidden or nearly so: its Kane energy 2|p|²/m is under 0.01 eV. The first transition at that point whose mean Kane energy is 1 eV or more lies 0.98 eV higher.", "Direct absorption that is under 1 per μm, but can still matter in a thick piece, begins at the least direct gap of 2.53 eV.", "Some polarisation reaches 1 per μm at 3.21 eV, and at 3.38 eV all of them do, a spread of 0.17 eV. The first polarisation lies along b and the last at 31° from c, 90° apart.", "Up to 10 eV, the mean ε₂, smoothed by 0.1 eV, has peaks of 3.1 at 3.6 eV, 3.3 at 4.1 eV, 3.5 at 4.7 eV and 6.2 at 6.8 eV.", "The mean index rises by 0.0958 from 656 to 486 nm, for an Abbe number of 13.2, which doesn't count, since the crystal absorbs at or near those wavelengths.", "Sunlight (AM1.5G) offers 12.4 mA/cm² above the band gap of 2.11 eV, of which a film 500 nm thick on a mirror, with no reflection at its front, absorbs 1.7 by direct transitions. With only the radiative loss of a perfect absorber with that gap, a film's efficiency would be 2.8%. With so indirect a gap a real film also absorbs with a phonon's help, as silicon does, and could be far more efficient. That is as uncertain as the absorption near the edge.", "The shift exceeds the gap that it corrects, so the strength of the absorption near the edge is uncertain. r²SCAN misplaces the f levels of La, so the transitions from or to them are unreliable.", "The remaining notes are on the crystal's structure and ground state.", "In our tests on compounds of Rh, Ir, Pd, Pt or Au with oxygen or a halogen, so narrow a gap in r²SCAN was typically 45 to 65% narrower than HSE06's, which may itself be too wide."]}, "run_times": {"this_property": ["HSE06 single point with band energies (12 atoms, 80 k-points, bands at 3 k-points): 24 s on 16 vCPUs (AMD EPYC).", "r²SCAN single point with independent-particle optics (12 atoms, 144 k-points, 72-point k-mesh for the optics, 134 bands, k·p interpolation between the k-points): 48 s on 4 vCPUs (AMD EPYC).", "r²SCAN single point with independent-particle optics (12 atoms, 144 k-points, 1 k-point for the optics, 51 empty bands): 18 s on 4 vCPUs (AMD EPYC).", "Together these used 11 vCPU-minutes."]}}